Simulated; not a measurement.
{"formula": "CaAgAsO4", "space_group": "Cmcm", "property": "lattice thermal conductivity", "of": {"temperature_K": 300}, "method": {"name": "the phonons' Boltzmann equation with three-phonon, four-phonon and isotope scattering, and wave-like tunnelling between branches, on forces from r²SCAN", "program": "The DFT code, phono3py 4.13 and FourPhonon 1.3, with our own scripts for the force constants", "known_error": "In our test of r²SCAN near 300 K on 7 crystals with such strongly damped phonons, it was typically a factor of 1.4 from the measured value, and mostly too low."}, "notes": ["The crystal is taken as perfectly ordered, and any mixing of its elements on one kind of site, as in a solid solution, would usually lower the conductivity, and greatly if their masses differ widely.", "The conductivity is a mean over directions, for the perfect lattice as it is at 0 K, whether or not that survives to this temperature.", "The force constants were fitted to the forces in 100 randomly displaced supercells, with Born charges found by perturbation theory with r²SCAN.", "The strongest bonds set the cubic forces' share, which says little of a loosely held atom.", "The carriers' medians are weighted by the heat that each mode carries, and that of the free path needn't be the product of the other two. These medians follow whichever modes still carry the heat, so more scattering can raise them.", "The carriers' speed along a direction is only its part that way, and the figures that name no direction are of the mean.", "Branches are counted from the lowest at each wavevector.", "The phonons' mesh has 630 wavevectors, and a listed mode's share of the heat is that of all its equivalent wavevectors together. The modes nearest Γ also stand for the longer waves that the mesh misses, so their shares, and those of the lowest frequencies, depend on the mesh. The four-phonon rates are sampled at random, so the lifetime and share of a mode that is scattered mostly that way can be far off.", "Tunnelling between branches is in the conductivity, and is left out of the shares of the heat and of the medians.", "An element's sites are numbered in the order in which the structure lists them.", "Wavevectors q are in the reciprocal axes of the conventional cell. After ≡ comes the shortest equivalent one.", "The remaining notes are on the crystal's structure and ground state.", "r²SCAN puts Cu's and Ag's filled d levels too high, so such a compound's gap is typically 0.8 to 1.5 eV too narrow, and can close."], "caution": "Some of these results are doubtful; see the notes after them.", "values": {"conductivity_W_per_m_K": 2.9, "conductivity_by_axis_W_per_m_K": {"a": 2.4, "b": 2.1, "c": 4.4}, "isotopically_pure_conductivity_W_per_m_K": 2.9, "conductivity_in_100_nm_grains_W_per_m_K": 2.5, "conductivity_by_axis_within_one_100_nm_grain_W_per_m_K": {"a": 2.0, "b": 1.7, "c": 3.8}, "frequency_below_which_heat_is_carried_in_100_nm_grains_cm-1": {"50%": 72, "90%": 231}, "percent_of_heat_by_the_lowest_three_branches_in_100_nm_grains": 35, "lattice_thermal_diffusivity_mm2_per_s": 1.3, "isochoric_heat_capacity_MJ_per_m3_K": 2.34, "heat_carriers": {"median_free_path_nm": 6.6, "median_speed_km_per_s": 2.3, "median_lifetime_ps": 2.8, "percent_of_heat_capacity_that_carries_half_the_heat": 3.1}, "heat_carriers_along_the_best_direction": {"median_speed_km_per_s": 2.4, "median_lifetime_ps": 2.5, "percent_of_heat_capacity_that_carries_half_the_heat": 1.9}, "heat_carriers_along_the_worst_direction": {"median_speed_km_per_s": 1.7, "median_lifetime_ps": 4.1, "percent_of_heat_capacity_that_carries_half_the_heat": 0.65}, "frequency_below_which_heat_is_carried_cm-1": {"50%": 63, "90%": 210}, "percent_of_heat_by_frequency_cm-1": {"0 to 50": 40, "50 to 100": 30, "100 to 150": 13, "150 to 200": 7, "200 to 250": 4, "250 to 300": 2, "over 300": 4}, "percent_of_heat_by_branch": {"1": 18, "2": 18, "3": 8, "4": 10, "5": 9, "6": 3, "7 to 42": 33}, "modes_that_carry_the_most_heat": [{"branch": 2, "at": "q = (0, 0, 1/7)", "equivalent_wavevectors": 2, "frequency_cm-1": 18, "speed_km_per_s": 2.7, "lifetime_ps": 77, "percent_of_heat": 2.8}, {"branch": 2, "at": "q = (0, 1/5, 0)", "equivalent_wavevectors": 2, "frequency_cm-1": 17, "speed_km_per_s": 2.2, "lifetime_ps": 82, "percent_of_heat": 2.1}, {"branch": 1, "at": "q = (1/9, 0, 0)", "equivalent_wavevectors": 2, "frequency_cm-1": 14, "speed_km_per_s": 2.2, "lifetime_ps": 78, "percent_of_heat": 1.9}, {"branch": 2, "at": "q = (0, 1/5, 1/7)", "equivalent_wavevectors": 4, "frequency_cm-1": 28, "speed_km_per_s": 2.9, "lifetime_ps": 24, "percent_of_heat": 1.8}, {"branch": 2, "at": "q = (1/9, 0, 0)", "equivalent_wavevectors": 2, "frequency_cm-1": 17, "speed_km_per_s": 2.4, "lifetime_ps": 64, "percent_of_heat": 1.8}, {"branch": 1, "at": "q = (1/9, 0, 1/7)", "equivalent_wavevectors": 4, "frequency_cm-1": 22, "speed_km_per_s": 2.4, "lifetime_ps": 36, "percent_of_heat": 1.7}, {"branch": 2, "at": "q = (1/9, 1/5, 1/7)", "equivalent_wavevectors": 8, "frequency_cm-1": 33, "speed_km_per_s": 2.5, "lifetime_ps": 17, "percent_of_heat": 1.6}, {"branch": 1, "at": "q = (0, 0, 1/7)", "equivalent_wavevectors": 2, "frequency_cm-1": 18, "speed_km_per_s": 2.4, "lifetime_ps": 52, "percent_of_heat": 1.6}], "heat_capacity_weighted_anharmonic_linewidth_percent_of_frequency": 4.1, "cubic_forces_at_classical_thermal_displacements_percent_of_harmonic": 18, "four_phonon_percent_of_heat_carrying_phonons_scattering": 17, "tunnelling_percent_of_conductivity": 15}, "structure": {"cell": {"a": 5.834, "b": 9.414, "c": 7.067}, "sites": [["Ag", "4c", 0, 0.3139, 0.25], ["Ca", "4a", 0, 0, 0], ["As", "4c", 0, 0.6531, 0.25], ["O", "8f", 0, 0.2415, 0.5581], ["O", "8g", 0.2337, 0.5437, 0.25]], "relaxed_in": "r²SCAN", "starting_structure": "a calculated one from the Materials Project"}, "ground_state": {"method": "r²SCAN", "program": "dft", "energy_above_hull_meV_per_atom": 0, "magnetic_order": "none"}, "notes_on_the_results": {"notes": ["The conductivity would be 29% higher without four-phonon scattering, and 1% lower in the relaxation-time approximation.", "Our own correction for the longest sound waves, which phono3py's mesh samples poorly, gives 8% of the conductivity.", "The grains' walls are taken to scatter every phonon. The conductivity in grains includes 0.43 W/(m K) of tunnelling, which was calculated again with the walls' scattering added to the modes' widths. The values by axis within one grain include tunnelling.", "Tunnelling isn't calculated again for the mean values without four-phonon scattering and with one isotope of each element, but is held at 0.43 W/(m K).", "By the fitted force constants, the lowest optical mode at Γ is 38 cm⁻¹, moving the atoms mostly along c, with 69% of its kinetic energy on Ag, 16% on As and 15% on O (15% on O1); and the lowest mode of the waves that double the cell, at the zone-boundary point q = (1, 0, 0) ≡ (0, 1, 0), is 26 cm⁻¹, moving the atoms mostly along c, with 69% of its kinetic energy on Ag and 18% on O (18% on O1). Under 40 cm⁻¹ the fit can be off by tens of cm⁻¹, and can hide a weak instability. A mode can be low because its atoms are heavy, so these shares needn't show which atom is held most loosely.", "At 300 K its phonons are strongly damped. Heat then also shifts their frequencies, which is left out, and can change the value by a third or more.", "A separate calculation of its harmonic spectrum, by frozen waves, found no imaginary mode at its own wavevectors."]}, "run_times": {"this_property": ["Drawing of randomly displaced supercells: 2 s on 4 vCPUs (AMD EPYC).", "r²SCAN single point, 96 runs: from 9 s (42 atoms, 12 k-points) to 30 s (70 atoms, 18 k-points) on 16 vCPUs (AMD EPYC), summing to 21 min.", "r²SCAN single point, 8 runs: from 20 s (42 atoms, 2×2×2 k-mesh) to 24 s (56 atoms, 6 k-points) on 4 vCPUs (AMD EPYC), summing to 3.0 min.", "r²SCAN DFPT permittivity and Born charges with their ground state (14 atoms, 96 k-points, further k-points of its own for the field's response): 17 s on 16 vCPUs (AMD EPYC).", "phono3py and FourPhonon, phonon Boltzmann transport with three-phonon scattering and randomly sampled four-phonon processes, after a fit of force constants to given forces (14 atoms, 630 three-phonon q-points): 5.6 min on 16 vCPUs (AMD EPYC).", "Together these used 7.5 vCPU-hours."]}}